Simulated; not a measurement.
{"formula": "Ba3P2S8", "space_group": "P-3m1", "property": "electric field gradients and quadrupole couplings", "method": {"name": "r²SCAN+rVV10", "program": "dft", "known_error": "In our tests on 74 crystals, 83 quadrupole couplings of various elements lay typically 10% from the measured ones, and within 25% four times in five, though small ones can be far off."}, "notes": ["The gradients are for atoms at rest. Vzz is the tensor's principal value of largest size. A coupling is the size of eQVzz/h, for the isotope's tabulated quadrupole moment Q (Stone, IAEA, INDC(NDS)-0833, 2021). A site's number counts its element's sites in the structure's order.", "The remaining notes are on the crystal's structure and ground state.", "The gap in r²SCAN+rVV10 is typically 20 to 30% too narrow, by our tests."], "values": {"sites": {"Ba1": {"Vzz_1e21_V_per_m2": -9.7, "asymmetry": 0.0, "isotope": "137Ba", "quadrupole_coupling_size_MHz": 55.4, "highest_NQR_line_MHz": 27.7}, "Ba2": {"Vzz_1e21_V_per_m2": 2.68, "asymmetry": 0.0, "isotope": "137Ba", "quadrupole_coupling_size_MHz": 15.3, "highest_NQR_line_MHz": 7.63}, "P": {"Vzz_1e21_V_per_m2": -0.38, "asymmetry": 0.0}, "S1": {"Vzz_1e21_V_per_m2": 18.0, "asymmetry": 0.0, "Vzz_axis": "along c (towards a neighbouring P)", "isotope": "33S", "quadrupole_coupling_size_MHz": 30.3, "highest_NQR_line_MHz": 15.1}, "S2": {"Vzz_1e21_V_per_m2": 17.2, "asymmetry": 0.05, "Vzz_axis": "towards a neighbouring P", "isotope": "33S", "quadrupole_coupling_size_MHz": 28.8, "highest_NQR_line_MHz": 14.4}}}, "structure": {"cell": {"a": 6.624, "c": 8.668}, "sites": [["Ba", "1a", 0, 0, 0], ["Ba", "2d", "1/3", "2/3", 0.3688], ["P", "2d", "1/3", "2/3", 0.7828], ["S", "2d", "1/3", "2/3", 0.0149], ["S", "6i", 0.1689, 0.8311, 0.692]], "relaxed_in": "r²SCAN+rVV10", "starting_structure": "a calculated one from the Materials Project"}, "ground_state": {"method": "r²SCAN+rVV10", "program": "dft", "energy_above_hull_meV_per_atom": 0, "magnetic_order": "none"}, "notes_on_the_results": {"notes": ["By Löwdin's projections, S1's p orbital along the axis of Vzz holds 1.19 electrons, and the two across it 1.74 each on average; S2's p orbital along the axis of Vzz holds 1.20 electrons, and the two across it 1.70 each on average. These counts move charge from anions to cations, so they compare only between sites with like neighbours, and to about 0.03 electron. They can explain a change of tens of percent in a gradient, but no smaller one."]}, "run_times": {"this_property": ["r²SCAN+rVV10 single point with electric field gradients (13 atoms, 144 k-points): 8 s on 4 vCPUs (AMD EPYC).", "r²SCAN+rVV10 single point (13 atoms, 144 k-points): 18 s on 4 vCPUs (AMD EPYC).", "Together these used 1.7 vCPU-minutes."]}}